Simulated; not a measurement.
{"formula": "Ba14Cu2In4N7", "space_group": "P2/m", "property": "surface energy and work function", "of": {"face": "(0 0 1)", "terminations": ["2 In, with In at 1.33 Å beneath it as cut", "2 Ba, with N at 1.54 Å beneath it as cut"]}, "method": {"name": "r²SCAN+rVV10 on a slab", "program": "dft", "known_error": "In our r²SCAN tests on four faces of Fe and Ni, work functions were 0.25 to 1.0 eV too low, and Fe's mean surface energy matched measurement; other magnets' are untested."}, "notes": ["The slab was started in the crystal's magnetic order, and no other was tried at the face.", "The surface stress is rough: in our test on one face of a metal, it went from 0.8 to 1.9 N/m with the mesh and the thickness.", "The moments are sizes, for each element's outermost atoms, however deep those lie. Each is within a sphere whose radius is about 0.4 of its atom's shortest bond, so a change in that bond at the face changes the value by that alone.", "The cut breaks 5.4 Ba–In (3.68 to 3.79 Å), 2.7 Ba–Ba (3.88 Å) and 2.7 Ba–N (3.20 Å) bonds per nm², for the two new faces together.", "The slab's two sides differ, so its energy and stress are their means, and any pair of numbers is in the order of the terminations.", "The slab is bare and stoichiometric. A learned potential (PET-OMat) chose its cut and starting positions, from which r²SCAN+rVV10 relaxed it, with its middle held. A reconstruction may have been missed, and no other thickness was tried.", "The remaining notes are on the crystal's structure and ground state.", "r²SCAN+rVV10 can give a metal moments that are too large, or that the real one lacks, and can choose the wrong order."], "caution": "Some of these results are doubtful; see the notes after them.", "values": {"mean_surface_energy_J_per_m2": 0.61, "work_function_eV": [3.03, 2.62], "mean_tensile_surface_stress_averaged_over_directions_N_per_m": -0.2, "outer_atoms_move_out_from_slab_middle_A": [{"In": -0.67}, {"Ba": -0.03}], "moment_within_spheres_of_topmost_atoms_μB": [{"Ba": 0.0}, {"Ba": 0.0}], "their_moment_within_spheres_in_the_crystal_μB": [{"Ba": 0.0}, {"Ba": 0.0}]}, "structure": {"cell": {"a": 9.206, "b": 8.061, "c": 21.632, "beta": 102.27}, "sites": [["Ba", "1a", 0, 0, 0], ["Ba", "1b", 0, 0.5, 0], ["Ba", "2k", 0, 0.2494, 0.5], ["Ba", "2m", 0.1146, 0, 0.1981], ["Ba", "2m", 0.2463, 0, 0.4116], ["Ba", "2m", 0.3353, 0, 0.5922], ["Ba", "2m", 0.414, 0, 0.7882], ["Ba", "2n", 0.2494, 0.5, 0.4169], ["Ba", "2n", 0.3293, 0.5, 0.591], ["Ba", "4o", 0.0766, 0.2573, 0.6899], ["Ba", "4o", 0.2491, 0.2498, 0.8915], ["Ba", "4o", 0.3395, 0.2667, 0.0865], ["Cu", "1d", 0.5, 0, 0], ["Cu", "1e", 0.5, 0.5, 0], ["Cu", "2l", 0.5, 0.2423, 0.5], ["In", "2n", 0.1436, 0.5, 0.1967], ["In", "2n", 0.4337, 0.5, 0.7794], ["In", "4o", 0.3708, 0.3014, 0.2835], ["N", "2m", 0.0573, 0, 0.6171], ["N", "2m", 0.1482, 0, 0.8051], ["N", "2m", 0.4807, 0, 0.9128], ["N", "2n", 0.047, 0.5, 0.6021], ["N", "2n", 0.2947, 0.5, 0.9945], ["N", "4o", 0.3008, 0.2407, 0.5025]], "relaxed_in": "r²SCAN+rVV10", "starting_structure": "a measured one from the Crystallography Open Database", "slab": {"atoms": 108, "thickness_A": 21.1, "surface_cell": {"a": 9.21, "b": 16.12, "gamma": 90.0}}}, "ground_state": {"method": "r²SCAN+rVV10", "program": "dft", "energy_above_hull_meV_per_atom": 51, "magnetic_order": "antiferromagnetic"}, "notes_on_the_results": {"notes": ["Relaxing moves Ba atoms by up to 1.3 Å, so the values are of a face that has rearranged, and may no longer end as it was cut.", "The final run, on a finer mesh than the relaxation's, leaves forces of up to 0.09 eV/Å, so the moves are rough.", "Another cut of this face gives 0.61 J/m², as the mean of its two sides.", "The remaining notes are on the crystal's structure and ground state.", "The ground state's bands, in r²SCAN+rVV10, touch or overlap only slightly, and that functional can close a real gap."]}, "run_times": {"this_property": ["The learned potential PET-OMat, first guess at the structure, which DFT may not use (108 atoms): 16 s on 4 vCPUs (AMD EPYC).", "The learned potential PET-OMat, screening and relaxations of candidate slabs, 6 runs: from 7 s (at most 96 atoms) to 5.1 min (at most 142 atoms, 3 faces) on 16 vCPUs (AMD EPYC), summing to 11 min.", "r²SCAN+rVV10 relaxation in a fixed cell, 7 runs (108 atoms, spin-polarised, cell with vacuum): from 12 min (12 k-points, 6 steps) to 79 min (8 k-points, 26 steps) on 32 vCPUs (AMD EPYC), summing to 3.7 h.", "r²SCAN+rVV10 single point, 7 runs (108 atoms, spin-polarised): from 8.3 min (96 k-points) to 48 min (24 k-points, cell with vacuum) on 32 vCPUs, summing to 3.4 h.", "r²SCAN+rVV10 single point (108 atoms, 18 k-points, spin-polarised, cell with vacuum): 22 min on 16 vCPUs (AMD EPYC).", "Together these used 235 vCPU-hours.", "These runs were for 5 cuts of its faces together."]}}